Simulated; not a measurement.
{"formula": "Th3Au3Pb4", "space_group": "I-43d", "property": "vacancy", "of": {"defect": "Au vacancy", "charge": 0}, "method": {"name": "r²SCAN supercell, relaxed in a fixed cell", "program": "dft", "known_error": "In 25 pure metals the vacancy's energy was 0.3 eV from the measured one on average and up to 1.1 eV off; no alloy or metallic compound was checked, and of magnetic compounds only two oxides, whose O vacancies were 0.3 and 0.9 eV too high."}, "notes": ["It is in a supercell of 60 atoms that repeats every 10.2 Å.", "Its cell was run without spin, so no moment was looked for.", "In the compound the chemical potential of Au is at most its element's, and wherever it is lower, the vacancy costs less by as much.", "The values leave out spin–orbit coupling."], "caution": "The crystal's structure or ground state is in some doubt; see the notes after the results.", "values": {"formation_energy_with_its_atom_put_in_its_element_eV": 1.47, "the_same_with_no_atom_moved_eV": 1.78, "element_as": "fcc Au (space group Fm-3m)", "change_of_net_moment_muB": null}, "structure": {"cell": {"a": 10.202}, "sites": [["Th", "12a", 0.375, 0, 0.25], ["Au", "12b", 0.875, 0, 0.25], ["Pb", "16c", 0.0926, 0.0926, 0.0926]], "relaxed_in": "r²SCAN", "starting_structure": "a calculated one from the Alexandria database"}, "ground_state": {"method": "r²SCAN", "program": "dft", "energy_above_hull_meV_per_atom": 0, "magnetic_order": "none"}, "notes_on_the_results": {"notes": ["Relaxing moves the nearest atoms: 4 Pb by 0.20 Å inwards; 4 Th by 0.05 Å inwards.", "A learned potential (PET-OMat) gave DFT its first guess, and found no other low minimum by pushing the atoms around this vacancy.", "The remaining notes are on the crystal's structure and ground state.", "Spin–orbit coupling takes the ground state's density of states at the Fermi level from 0.79 to 0.53 per eV per atom. So large a change may come from a sharp peak, and is then unreliable."]}, "run_times": {"this_property": ["The learned potential PET-OMat, relaxations of a supercell with a vacancy (59 atoms, 1 defect position): 24 s on 16 vCPUs (AMD EPYC).", "r²SCAN relaxation in a fixed cell, 2 runs (9 k-points, 4 steps): 66 s (60 atoms) and 98 s (59 atoms) on 16 vCPUs (Intel Xeon).", "r²SCAN single point, 3 runs: from 31 s (59 atoms, 9 k-points) to 6.2 min (59 atoms, 100 k-points) on 16 vCPUs (Intel Xeon), summing to 7.8 min.", "r²SCAN single point (20 atoms, 3×3×3 k-mesh): 14 s on 4 vCPUs (Intel Xeon).", "Together these used 2.9 vCPU-hours.", "Its runs, timed or not, include those on the perfect crystal, but not any shared ones behind its element's energy."]}}